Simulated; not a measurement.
{"formula": "HfMn6Co6", "space_group": "Immm", "property": "relaxed structure and formation energy", "method": {"name": "r²SCAN", "program": "dft", "known_error": "On magnetic metals in our tests, it missed measured formation enthalpies by 0.08 eV per atom and volumes by 2% on average. Its competing phases and elements may have used any of our builds. Put on one zero, their energies agreed within 0.13 meV per atom in nine of ten, but about one magnetic run in fifty ended in another state."}, "notes": ["A learned potential took the relaxation's first steps, and DFT finished it. No distortion of lower symmetry was looked for, except any that an order of spins or orbitals brings, so the crystal may be unstable against one.", "The values with spin–orbit coupling rest on a further run, with no atom moved and the spins started along c. All the others leave it out.", "The hull is built from a list of measured and predicted phases of these elements, in the same method. Most of those were relaxed by a learned potential and then loosely by DFT, which in a few left the potential's cell as it was.", "In our tests the cohesive energies of 22 transition metals missed by 0.4 eV per atom on average, and a compound carries its elements' errors in proportion.", "The states at the Fermi level are averaged over about 0.1 eV.", "A label such as Mn1 counts that element's sites, in the structure's order.", "The formation energy is relative to hcp Hf, antiferromagnetic δ-Mn (lower in r²SCAN than its usual form) and ferromagnetic fcc Co (lower in r²SCAN than its usual form).", "Our list of phases has no other structure of this formula, so none was compared.", "r²SCAN puts the magnetic metals Cr, Fe and Co too low in energy beside many of their compounds, so one that has been made can seem unstable, most of all where that element is among its competing phases. In our tests, the formation energies of CoSb, Co₂P, Zr₂Co, HfCo₂, FeGe, FeSi and Cr₃Si lay about 0.1 to 0.2 eV per atom above measured ones, but those of Pt's alloys with Cr or Fe (CrPt₃, FePt, FePt₃ and Fe₃Pt) lay about as far below.", "r²SCAN can give a metal moments that are too large, or that the real one lacks, and can choose the wrong order.", "r²SCAN's large moments on Mn made several metals' volumes over 5% too large in our tests."], "values": {"formation_energy_eV_per_atom": -0.079, "energy_above_hull_meV_per_atom": 168, "cohesive_energy_eV_per_atom": 4.24, "band_gap_eV": 0.0, "states_at_fermi_level_per_eV_per_atom": 0.63, "unenhanced_sommerfeld_coefficient_mJ_per_K2_per_mol_of_atoms": 1.49, "density_g_per_cm3": 8.35, "volume_Å3_per_atom": 13.18, "magnetic_order": "ferrimagnetic", "kind_of_order_is_decided_in_this_method": true, "net_moment_μB_per_formula_unit": 30.32, "formation_energy_with_spin_orbit_eV_per_atom": -0.079, "band_gap_with_spin_orbit_eV": 0.0, "states_at_fermi_level_with_spin_orbit_per_eV_per_atom": 0.63, "dimensions_of_bonding": 3, "is_polar": false, "nearest_neighbours_Å": {"Co–Co": 2.4, "Mn–Co": 2.51, "Hf–Mn": 2.84}, "neighbours": {"Hf": "8 Mn (2 at 2.84, 4 at 2.87 and 2 at 2.95 Å) and 12 Co (4 at 3.16 and 8 at 3.21 Å)", "Mn1": "6 Co (4 at 2.53 and 2 at 2.60 Å), 7 Mn (1 at 2.65, 2 at 2.91 and 4 at 3.05 Å) and 1 Hf at 2.95 Å", "Mn2": "6 Co (4 at 2.57 and 2 at 2.59 Å), 7 Mn (1 at 2.59, 2 at 2.75 and 4 at 3.05 Å) and 1 Hf at 2.84 Å", "Mn3": "6 Co (4 at 2.51 and 2 at 2.54 Å), 5 Mn (2 at 2.75, 2 at 2.91 and 1 at 3.08 Å) and 2 Hf at 2.87 Å", "Co1": "4 Co at 2.40 Å, 6 Mn (2 at 2.54, 2 at 2.59 and 2 at 2.60 Å) and 2 Hf at 3.16 Å [distorted icosahedron]", "Co2": "4 Co (2 at 2.40 and 2 at 2.43 Å), 6 Mn (2 at 2.51, 2 at 2.53 and 2 at 2.57 Å) and 2 Hf at 3.21 Å [icosahedron]"}, "lowest_mixture_of_other_formulas": [{"formula": "Mn2Co", "space_group": "I4/mmm", "share_of_atoms": 0.577, "formation_energy_eV_per_atom": -0.227, "structure_is_from": "our own calculations"}, {"formula": "HfMnCo4", "space_group": "F-43m", "share_of_atoms": 0.346, "formation_energy_eV_per_atom": -0.26, "structure_is_from": "OQMD"}, {"formula": "HfMnCo2", "space_group": "Fm-3m", "share_of_atoms": 0.077, "formation_energy_eV_per_atom": -0.338, "structure_is_by_analogy": true}], "energy_above_that_mixture_meV_per_atom": 168}, "structure": {"cell": {"a": 4.854, "b": 8.54, "c": 8.266}, "sites": [["Hf", "2a", 0, 0, 0], ["Mn", "4g", 0, 0.3449, 0], ["Mn", "4i", 0, 0, 0.3435], ["Mn", "4j", 0.5, 0, 0.1861], ["Co", "4h", 0, 0.2631, 0.5], ["Co", "8k", 0.25, 0.25, 0.25]], "relaxed_in": "r²SCAN", "before_relaxation": {"source": "a calculated one from the Alexandria database", "space_group": "Immm", "cell": {"a": 4.627, "b": 8.097, "c": 8.175}, "sites": [["Hf", "2a", 0, 0, 0], ["Mn", "4g", 0, 0.3494, 0], ["Mn", "4i", 0, 0, 0.3677], ["Mn", "4j", 0.5, 0, 0.2196], ["Co", "4h", 0, 0.2952, 0.5], ["Co", "8k", 0.25, 0.25, 0.25]]}}, "run_times": {"relaxation_and_ground_state": ["The learned potential PET-OMat, first guess at the structure, which DFT may not use (13 atoms): 10 s on 4 vCPUs (Intel Xeon).", "r²SCAN single point (13 atoms, 75 k-points, spin-polarised): 59 s on 4 vCPUs (Intel Xeon).", "r²SCAN single point (13 atoms, 256 k-points, spin-polarised, light settings): 36 s on 16 vCPUs (Intel Xeon).", "r²SCAN relaxation, 5 runs (spin-polarised): from 49 s (13 atoms, 256 k-points, 9 steps) to 3.9 min (13 atoms, 256 k-points, 10 steps) on 16 vCPUs (Intel Xeon), summing to 9.7 min.", "r²SCAN single point, 41 runs (spin-polarised): from 11 s (13 atoms, 256 k-points, light settings) to 4.2 min (26 atoms, 128 k-points, light settings) on 16 vCPUs, summing to 38 min.", "r²SCAN single point (13 atoms, 72 k-points, spin-polarised): 25 s on 4 vCPUs (Intel Xeon).", "r²SCAN single point with band energies (13 atoms, 540 k-points, bands at 228 k-points, spin-polarised): 95 s on 16 vCPUs (Intel Xeon).", "r²SCAN single point with density of states (13 atoms, 144 k-points, 1,152-point k-mesh for the density of states, spin-polarised): 54 s on 16 vCPUs (Intel Xeon).", "r²SCAN+SOC single point with density of states (13 atoms, 144 k-points, 1,152-point k-mesh for the density of states): 2.1 min on 16 vCPUs (Intel Xeon).", "Together these used 14 vCPU-hours."]}}